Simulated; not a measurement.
{"formula": "Cs2KNbPo4", "space_group": "I-42m", "property": "spin–orbit splittings at the band edges", "method": {"name": "r²SCAN with spin–orbit coupling", "program": "dft", "known_error": "In our tests on 11 semiconductors with no atom heavier than tellurium, r²SCAN's split-off energies were typically 5% under the measured ones (in Carrier and Wei, arXiv:cond-mat/0403409), while its gaps are usually too narrow, and its spin splittings have had only one test against measurement (Sakano et al., arXiv:1205.3005)."}, "notes": ["The bands, and so the gap, were made self-consistent with spin–orbit coupling, with no atom moved.", "Coordinates of k are in the reciprocal axes of the conventional cell.", "The remaining notes are on the crystal's structure and ground state.", "Nearly all the compounds of Po from which the hull is built are copies of like elements' compounds, so a missing competing phase is likelier than usual.", "The ground state's two gaps alone don't show whether spin–orbit coupling has inverted the bands.", "Without spin–orbit coupling, the gap in r²SCAN+rVV10 of a compound of Pb, Bi or Po can be far wider than the real one, as it is in PbTe and Bi₂Te₃.", "With spin–orbit coupling a gap in r²SCAN+rVV10 is usually too narrow, unless the bands are inverted, so it needn't be nearer the real one than the gap without."], "caution": "Some of these results are doubtful; see the notes after them.", "structure": {"cell": {"a": 9.267, "c": 8.529}, "sites": [["Cs", "4c", 0, 0.5, 0], ["K", "2a", 0, 0, 0], ["Nb", "2b", 0, 0, 0.5], ["Po", "8i", 0.1693, 0.1693, 0.3163]], "relaxed_in": "r²SCAN+rVV10", "starting_structure": "a guess, made by putting other elements into another crystal's structure, with its cell estimated from like compounds, by learned potentials and a fit to DFT's volumes"}, "values": {"r²SCAN_gap_without_the_coupling_eV": 1.15, "r²SCAN_gap_with_the_coupling_eV": 0.73, "valence_top_at": "near k = (0.97, 0, 0)", "conduction_bottom_at": "near k = (0.97, 0, 0)", "valence_spin_splitting_meV": 13, "valence_spin_splitting_coefficient_α_eV_Å": 0.3, "conduction_spin_splitting_meV": 5, "conduction_spin_splitting_coefficient_α_eV_Å": 0.18}, "ground_state": {"method": "r²SCAN+rVV10", "program": "dft", "energy_above_hull_meV_per_atom": 31, "magnetic_order": "none"}, "notes_on_the_results": {"notes": ["In so narrow a gap the coupling may have inverted the bands, which this calculation doesn't check.", "Without the coupling, the valence edge at the zone-boundary point k = (1, 0, 0) has three levels within 157 meV. With it, the second pair of levels there lies 44 meV lower than the first, and the third 931 meV lower. The closest fit to one threefold level has a split-off energy of 899 meV. That doesn't count as a value, since without the coupling another level lies 885 meV lower, and the coupling here may be strong enough to mingle the two.", "Without the coupling, the conduction edge isn't a threefold level that lies clear of the other bands, so it gets no split-off energy.", "Spins at the valence edge: the band's two branches lie 13 meV apart. The edge lies 0.021 Å⁻¹ from the zone-boundary point k = (1, 0, 0), where time reversal makes them meet, and 3.4 meV higher than the band there. Near that point they part by 2αk, with a linear coefficient α of 0.30 eV Å across [0 0 1] and next to nothing along it. The two branches carry next to no spin. What they have is about 7% of a full spin, and its share on one axis, 50%, doesn't count.", "Spins at the conduction edge: the band's two branches lie 5.2 meV apart. The edge lies 0.014 Å⁻¹ from the zone-boundary point k = (1, 0, 0), where time reversal makes them meet, and 1.3 meV lower than the band there. Near that point they part by 2αk, with a linear coefficient α of 0.18 eV Å across [0 0 1] and next to nothing along it. The spins turn the opposite way to k as k goes round the point, in Dresselhaus's pattern. Their component along any one axis makes up at most 50% of their squared length, with each direction of k weighted by its splitting squared. Rashba's pattern makes up 0% of the spins' squared length, with the same weights."]}, "run_times": {"this_property": ["r²SCAN single point, 2 runs (8 atoms): 23 s (3×3×3 k-mesh) and 31 s (5×5×5 k-mesh) on 4 vCPUs (Intel Xeon).", "r²SCAN single point with band energies, 2 runs (8 atoms, 3×3×3 k-mesh): 26 s (bands at 3 k-points) and 51 s (bands at 37 k-points) on 4 vCPUs (Intel Xeon).", "r²SCAN+SOC single point with band energies (8 atoms, 3×3×3 k-mesh, with a search for the band edges over many further k-points): 5.9 min on 16 vCPUs (Intel Xeon).", "Together these used 1.7 vCPU-hours."]}}